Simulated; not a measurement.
{"formula": "CdAlSbTe", "space_group": "R3m", "property": "surface energy and band edges", "of": {"face": "(1 0 -1 1)", "terminations": ["Te, with Al at 0.45 Å beneath it as cut", "Cd, with Sb at 0.47 Å beneath it as cut"]}, "method": {"name": "r²SCAN+rVV10 on a slab, with HSE06 for the band edges that are marked so", "program": "dft", "known_error": "We haven't tested such a face's values against measurement."}, "notes": ["The surface stress is rough: in our test on one face of a metal, it went from 0.8 to 1.9 N/m with the mesh and the thickness.", "The cut breaks 6.0 Cd–Te (2.82 Å) and 3.0 Al–Sb (2.69 Å) bonds per nm², for the two new faces together.", "The slab's two sides differ, so its energy and stress are their means, and any pair of numbers is in the order of the terminations.", "The slab is bare and stoichiometric. A learned potential (PET-OMat) chose its cut and starting positions, from which r²SCAN+rVV10 relaxed it, with its middle held. A reconstruction may have been missed.", "The remaining notes are on the crystal's structure and ground state.", "The gap in r²SCAN+rVV10 is typically 20 to 30% too narrow, by our tests.", "With spin–orbit coupling a gap in r²SCAN+rVV10 is usually too narrow, so it needn't be nearer the real one than the gap without."], "caution": "Some of these results are doubtful; see the notes after them.", "values": {"mean_surface_energy_J_per_m2": 0.72, "ionisation_energy_eV": null, "electron_affinity_eV": null, "mean_tensile_surface_stress_averaged_over_directions_N_per_m": 0.4, "outer_atoms_move_out_from_slab_middle_A": [{"Te": 0.37}, {"Cd": -0.79}]}, "structure": {"cell": {"a": 4.44, "c": 22.177}, "sites": [["Cd", "3a", 0, 0, 0], ["Al", "3a", 0, 0, 0.4946], ["Sb", "3a", 0, 0, 0.1249], ["Te", "3a", 0, 0, 0.614]], "relaxed_in": "r²SCAN+rVV10", "starting_structure": "a calculated one from the Materials Project", "slab": {"atoms": 24, "thickness_A": 22.7, "surface_cell": {"a": 4.44, "b": 7.82, "gamma": 106.5}}}, "ground_state": {"method": "r²SCAN+rVV10", "program": "dft", "energy_above_hull_meV_per_atom": 15, "magnetic_order": "none"}, "notes_on_the_results": {"notes": ["Once relaxed, the slab seems to have an electric field inside, which tilts its levels from one face to the other. So its levels are unreliable, and aren't given as values.", "The slab has next to no gap, because its faces have states of their own or charge passes between them. Moments or a larger reconstruction could open a gap and lower the energy.", "The values leave out spin–orbit coupling, which takes the crystal's gap from 1.50 to 1.27 eV, and can move both band edges."]}, "run_times": {"this_property": ["The learned potential PET-OMat, first guess at the structure, which DFT may not use (4 atoms): 13 s on 4 vCPUs (Intel Xeon).", "The learned potential PET-OMat, screening and relaxations of candidate slabs, 4 runs (at most 128 atoms): from 35 s (1 face) to 3.4 min (12 faces) on 16 vCPUs (AMD EPYC), summing to 5.8 min.", "r²SCAN+rVV10 relaxation in a fixed cell, 6 runs (cell with vacuum): from 22 s (16 atoms, 16 k-points, 5 steps) to 78 s (24 atoms, 45 k-points, 5 steps) on 16 vCPUs (AMD EPYC), summing to 4.2 min.", "r²SCAN+rVV10 relaxation in a fixed cell (40 atoms, 9 k-points, cell with vacuum, 5 steps): 3.2 min on 4 vCPUs (Intel Xeon 6975P-C).", "r²SCAN+rVV10 single point, 16 runs: from 9 s (4 atoms, 99 k-points) to 4.8 min (24 atoms, 104 k-points, cell with vacuum) on 4 vCPUs, summing to 20 min.", "r²SCAN+rVV10 single point, 9 runs: from 18 s (16 atoms, 28 k-points, cell with vacuum) to 4.4 min (48 atoms, 49 k-points, cell with vacuum) on 16 vCPUs (AMD EPYC), summing to 12 min.", "r²SCAN+rVV10 single point with band energies, 2 runs (cell with vacuum): 72 s (24 atoms, 28 k-points, bands at 35 k-points) and 78 s (40 atoms, 9 k-points, bands at 20 k-points) on 16 vCPUs (AMD EPYC).", "r²SCAN+rVV10 single point with band energies, 2 runs (4 atoms, bands at 1 k-point): 4 s (64 k-points) and 7 s (108 k-points) on 4 vCPUs.", "HSE06 single point (4 atoms, 108 k-points): 13 s on 16 vCPUs (AMD EPYC).", "HSE06 single point, 3 runs (cell with vacuum): from 6.8 min (16 atoms, 15 k-points) to 9.5 min (16 atoms, 16 k-points) on 16 vCPUs (AMD EPYC), summing to 25 min.", "Together these used 15 vCPU-hours.", "These runs were for 5 cuts of its faces together."]}}